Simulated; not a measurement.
{"material": "WS₂ on MoSeS", "family": "stacked monolayers of transition-metal dichalcogenides", "design": {"first": "MoSeS", "second": "WS2"}, "what": "The band offsets of one monolayer on another. The barrier for an electron is the second sheet's conduction edge less the first's, and for a hole the first's valence edge less the second's. Where a sheet's two faces are of different elements, the one named last faces the other sheet. A polar sheet's free structure may be given either way up. No sheet's stability was tested. Structures are Cartesian, in Å.", "method": "Each free sheet is relaxed in r²SCAN+rVV10 within its structure type, after a rough relaxation in PBEsol. Its band edges against the vacuum are HSE06's, with r²SCAN's shift by spin–orbit coupling. A slightly strained common cell, relaxed in r²SCAN+rVV10, adds the dipole that joining makes. It stands for a twisted or incommensurate stack, on which the spacing and binding depend. The sheets' mixing of states and screening of each other are left out, as are excitons, and an alloy is one ordered cell. All is in VASP, without spin polarisation.", "check_against_measurements": {"summary": "Five measured barriers for electrons, all between dichalcogenides of Mo, W or Pt, were missed by 0.07 eV on average, and the difference between two that share a sheet by 0.13 eV, against 0.29 for predicting no change. Three are differences of excitons' energies that neglect their binding, so are probably too small (Baranowski 2017, Catanzaro 2023, Zhao 2024), one is converted from a valence offset (Li 2021, with Goryca 2019's gaps), and the only one from tunnelling spectra was missed by 0.26 eV (Zhang 2025). No polar sheet, no sheet of Zr, Hf or Pd, and no gap or binding energy was checked.", "properties": {"barrier for electrons": {"bar": "missed, with only five measured junctions and four independent changes, where it asks for six of each (their error in a change was 0.13 eV, against 0.29 for predicting none)", "least_change_taken_as_resolved": "0.3 eV"}}, "failed": {"barrier for holes": "an error in a change of 1.12 eV, against a bar of 0.35 and 1.07 for predicting no change, mostly through three doubtful measurements among nine"}}, "first": {"name": "MoSeS", "formula": "MoSeS", "structure_type": "trigonal prisms, like MoS₂", "edges_against_the_facing_vacuum_eV": {"r2SCAN": {"valence": -6.197, "conduction": -4.538}, "HSE06": {"valence": -6.444, "conduction": -4.41}, "HSE06_with_spin_orbit_shift": {"valence": -6.354, "conduction": -4.416}}, "edges_in_this_cell's_zone": ["K", "K"], "gap_eV": 1.938, "least_direct_gap_eV": 1.938, "vacuum_rise_from_far_to_facing_side_eV": 0.748, "before_relaxing": {"symbols": ["S", "Mo", "Se"], "cell": [[3.1571, 0.0, 0.0], [-1.57855, 2.734129, 0.0], [0.0, 0.0, 17.374148]], "positions": [[-0.0, 1.822753, 7.0], [0.0, 0.0, 8.576602], [-0.0, 1.822753, 10.374148]]}, "relaxed": {"symbols": ["S", "Mo", "Se"], "cell": [[3.239897, 0.0, 0.0], [-1.619949, 2.805833, 0.0], [0.0, 0.0, 17.215508]], "positions": [[-0.0, 1.870555, 7.0], [-0.0, 0.0, 8.522285], [-0.0, 1.870555, 10.215508]]}}, "second": {"name": "WS2", "formula": "WS2", "structure_type": "trigonal prisms, like MoS₂", "edges_against_the_facing_vacuum_eV": {"r2SCAN": {"valence": -5.894, "conduction": -3.929}, "HSE06": {"valence": -6.093, "conduction": -3.777}, "HSE06_with_spin_orbit_shift": {"valence": -5.878, "conduction": -3.834}}, "edges_in_this_cell's_zone": ["K", "K"], "gap_eV": 2.044, "least_direct_gap_eV": 2.044, "vacuum_rise_from_far_to_facing_side_eV": -0.0, "before_relaxing": {"symbols": ["S", "W", "S"], "cell": [[3.1702, 0.0, 0.0], [-1.5851, 2.745474, 0.0], [0.0, 0.0, 17.166287]], "positions": [[0.0, 1.830316, 7.0], [0.0, 0.0, 8.583144], [0.0, 1.830316, 10.166287]]}, "relaxed": {"symbols": ["S", "W", "S"], "cell": [[3.173337, 0.0, 0.0], [-1.586668, 2.74819, 0.0], [0.0, 0.0, 17.126216]], "positions": [[-0.0, 1.832127, 7.0], [-0.0, 0.0, 8.563108], [-0.0, 1.832127, 10.126216]]}}, "alignment": "type II, with electrons in MoSeS and holes in WS₂, 1.49 eV apart", "barriers_from_first_into_second_eV": {"electron": 0.551, "hole": -0.445}, "stack": {"principal_strains": [[-0.0102, -0.0102], [0.0105, 0.0105]], "spacing_A": 3.386, "rigid_binding_meV_per_A2": 17.69, "rise_of_second_sheet_by_the_dipole_eV": -0.031, "before_relaxing": {"symbols": ["S", "Mo", "Se", "S", "Mo", "Se", "S", "Mo", "Se", "S", "Mo", "Se", "S", "Mo", "Se", "S", "Mo", "Se", "S", "Mo", "Se", "S", "W", "S", "S", "W", "S", "S", "W", "S", "S", "W", "S", "S", "W", "S", "S", "W", "S", "S", "W", "S"], "cell": [[8.484367, 0.0, 0.0], [-4.242182, 7.347678, 0.0], [0.0, 0.0, 23.743724]], "positions": [[3.636158, 0.699779, 10.215508], [5.454236, 1.049668, 8.693223], [3.636158, 0.699779, 7.0], [3.030132, 3.848784, 10.215508], [4.848211, 4.198673, 8.693223], [3.030132, 3.848784, 7.0], [0.606027, 1.749448, 10.215508], [2.424105, 2.099337, 8.693223], [0.606027, 1.749448, 7.0], [2.424107, 6.997789, 10.215508], [0.0, 0.0, 8.693223], [2.424107, 6.997789, 7.0], [1e-06, 4.898452, 10.215508], [1.81808, 5.248341, 8.693223], [1e-06, 4.898452, 7.0], [6.060263, 2.799116, 10.215508], [-0.606026, 3.149005, 8.693223], [6.060263, 2.799116, 7.0], [-3.03013, 5.948121, 10.215508], [-1.212051, 6.29801, 8.693223], [-3.03013, 5.948121, 7.0], [2.12808, 4.718562, 16.743724], [1.522054, 6.46801, 15.180616], [2.12808, 4.718562, 13.617508], [4.552185, 2.619226, 16.743724], [3.946158, 4.368673, 15.180616], [4.552185, 2.619226, 13.617508], [6.976289, 0.519889, 16.743724], [6.370263, 2.269337, 15.180616], [6.976289, 0.519889, 13.617508], [-0.902051, 3.668894, 16.743724], [-1.508078, 5.418341, 15.180616], [-0.902051, 3.668894, 13.617508], [1.522053, 1.569558, 16.743724], [0.916027, 3.319005, 15.180616], [1.522053, 1.569558, 13.617508], [-0.296025, 6.817899, 16.743724], [3.340131, 1.219668, 15.180616], [-0.296025, 6.817899, 13.617508], [5.158211, 5.768231, 16.743724], [0.31, 0.17, 15.180616], [5.158211, 5.768231, 13.617508]]}, "relaxed": {"symbols": ["S", "Mo", "Se", "S", "Mo", "Se", "S", "Mo", "Se", "S", "Mo", "Se", "S", "Mo", "Se", "S", "Mo", "Se", "S", "Mo", "Se", "S", "W", "S", "S", "W", "S", "S", "W", "S", "S", "W", "S", "S", "W", "S", "S", "W", "S", "S", "W", "S"], "cell": [[8.484367, 0.0, 0.0], [-4.242182, 7.347678, 0.0], [0.0, 0.0, 23.72977]], "positions": [[3.635108, 0.70289, 10.240807], [5.4542, 1.049776, 8.706371], [3.636195, 0.699835, 7.000634], [3.032026, 3.847358, 10.240402], [4.848758, 4.198049, 8.705524], [3.030462, 3.848797, 7.000559], [0.602814, 1.75035, 10.237777], [2.423839, 2.099447, 8.705666], [0.60627, 1.749316, 7.000328], [2.422974, 6.994127, 10.237721], [-0.000534, 0.000137, 8.70463], [2.424251, 6.99807, 7.000371], [0.001185, 4.89898, 10.242101], [1.818607, 5.24754, 8.704863], [7.7e-05, 4.898595, 7.000644], [6.06151, 2.798484, 10.24182], [-0.606423, 3.149343, 8.705011], [6.060259, 2.79903, 7.000682], [-3.02798, 5.94948, 10.232309], [-1.211042, 6.298945, 8.704889], [-3.03014, 5.948038, 7.0], [2.127709, 4.718424, 16.72844], [1.521884, 6.468449, 15.177199], [2.12659, 4.720542, 13.623862], [4.551396, 2.618848, 16.728195], [3.944819, 4.367883, 15.177514], [4.550985, 2.61822, 13.62311], [6.97664, 0.519493, 16.728486], [6.37012, 2.269726, 15.177782], [6.977093, 0.523116, 13.627277], [-0.901541, 3.669044, 16.72977], [-1.507651, 5.417793, 15.176976], [-0.903051, 3.667218, 13.622006], [1.521766, 1.569695, 16.728286], [0.915789, 3.319381, 15.176306], [1.52598, 1.56924, 13.626529], [-0.295941, 6.81763, 16.72869], [3.340663, 1.218761, 15.177469], [-0.295744, 6.816516, 13.623862], [-3.326742, 5.768603, 16.729209], [0.310455, 0.171071, 15.177941], [-3.328662, 5.76732, 13.631735]]}}, "run_times": ["r²SCAN+rVV10 relaxation of a free sheet in VASP, on 10×10 k-points, 2 runs (3 atoms): 177 to 259 s each on 16 vCPUs (AMD EPYC).", "r²SCAN and HSE06 bands of a free sheet in VASP, on 18×18 k-points, 2 runs (3 atoms): 279 to 328 s each on 16 vCPUs (AMD EPYC, Intel Xeon).", "r²SCAN bands of a free sheet with spin–orbit coupling in VASP, on 36×36 k-points, 2 runs (3 atoms): 400 to 435 s each on 16 vCPUs (AMD EPYC, Intel Xeon).", "r²SCAN+rVV10 search for the stack's spacing in VASP, on 3×3 k-points (42 atoms): 650 s on 16 vCPUs (AMD EPYC).", "r²SCAN+rVV10 relaxation of the stack in VASP, on 3×3 k-points (42 atoms): 1,574 s on 16 vCPUs (AMD EPYC).", "r²SCAN+rVV10 energy and dipole of the stack in VASP, on 3×3 k-points (42 atoms): 826 s on 16 vCPUs (AMD EPYC).", "r²SCAN+rVV10 energy and dipole of the stack's lower sheet in VASP, on 3×3 k-points (21 atoms): 426 s on 16 vCPUs (Intel Xeon).", "r²SCAN+rVV10 energy and dipole of the stack's upper sheet in VASP, on 3×3 k-points (21 atoms): 489 s on 16 vCPUs (AMD EPYC)."]}